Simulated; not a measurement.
{"property": "adsorption energy", "adsorbate": "Htfac", "adsorbate_name": "trifluoroacetylacetone (enol)", "adsorbate_formula": "C5H5F3O2", "surface": "bare Rh(111)", "series": ["Adsorption of the β-diketones on bare Rh(111), changing the end groups", "Adsorption of Htfac on the close-packed faces of bare metals, changing the metal"], "definition": "The energy of the slab with one adsorbate, less those of the relaxed clean slab and the free adsorbate, so that a negative one means binding. It has no zero-point, thermal or spin–orbit term.", "method": "Plane-wave PAW DFT, with a dipole correction and Gaussian smearing of 0.2 eV, extrapolated to none. r²SCAN+rVV10 relaxed the slabs at a cutoff of 570 eV with a shifted 2×2 mesh, and their energies are single points with a Γ-centred 3×3 mesh. rev-vdW-DF2 and vdW-DF2 each relaxed the lowest structure and its references again, with no search of its own (so a looser form may be lower in it) and with the slab scaled to its own lattice, at 510 eV (570 for vdW-DF2). The free adsorbate is in a box, at Γ with 0.01 eV of smearing, relaxed from a conformer that the learned potential OrbMol chose. The DFT code's cutoffs are the middle of a smooth edge, and its single points have its search for lower electronic states. The slab's runs have no spin, though r²SCAN+rVV10 would lower the clean one's free energy at this smearing by 0.10 eV by making it magnetic, which is probably an artefact.", "slab": "The slab was cut from the bulk crystal, with 4 atomic layers. The lowest 2 are held at the bulk's places. Its cell has 64 Rh, and one adsorbate on one side, which is 1.01 per nm².", "search": "The learned potential PET-MAD with D3 and another learned potential proposed poses from 240 starts and 48 further moves. DFT took a few steps in 10 trials, and went on to relax 3. The search was for the whole molecule, and didn't look for its reactions, whose products may lie much lower. Starts were put in contact, so a barrier may lie between the gas and a structure here.", "known_errors": "Against 16 measured energies of NH₃ and small organic molecules on Cu, Ag, Au and Pt, r²SCAN+rVV10 failed our check. It missed them by 0.22 eV on average (31% of their mean), always binding too strongly, and changes between like cases by 0.22 eV (42%). The other methods' errors in the energies were 11% in rev-vdW-DF2, 34% in vdW-DF2 and 55% in RPBE (4 cases). None of those adsorbates had F. Against the RPA on its own structures, on Cu, Ru, Mo and TiN, r²SCAN+rVV10 bound molecules more strongly by 0.42 eV on average (44%, in 38 cases), and atoms and radicals by 0.45 eV (12%, in 17). rev-vdW-DF2 did so by 21% and 13%. In 70 random cases, two searches that were at least as thorough as this one differed by over 0.05 eV in five (by up to 1.2 eV, or about 50%), and in a sixth only one of them found a minimum with the molecule whole. So a lower structure is missed in a few per cent or more. In 25 cases, 1.3 to 2 times the area moved the energy by 0.02 eV on average (1%), and 0.19 at most. On ten metallic faces two more held layers moved CO's and O's energies by 0.06 eV on average (2%), and by 0.13 at most.", "notes": ["Relaxed again without the slab, the molecule ended 0.06 eV below its first form in r²SCAN+rVV10, and the energies count from that lower one, which needn't be the lower in the other functionals."], "adsorption_energy_eV": {"r²SCAN+rVV10": -2.27, "rev-vdW-DF2": -1.75, "vdW-DF2": -0.71}, "agreement": "The 3 functionals agree on the sign. They span 1.56 eV, or 69% of r²SCAN+rVV10's value.", "in_r²SCAN+rVV10": {"geometry": {"about": "A bond here is a distance within 0.4 Å of the sum of two covalent radii, or 0.3 Å with H.", "binding": "3 of its C are each bonded to 1 Rh of the surface; 2 of its O are each bonded to 1 Rh of the surface. Within the adsorbate 1 O–H bond opened and 1 O–H bond formed.", "bonds_to_the_surface": {"adsorbate C (which had bonds to 2 C and 1 O) to surface Rh": {"ang": [2.13, 2.14], "bond_index_ICOBI": [0.52, 0.43]}, "adsorbate O (which had bonds to 1 C and 1 H) to surface Rh": {"ang": [2.05], "bond_index_ICOBI": [0.36]}, "adsorbate C (which had bonds to 2 C and 1 H) to surface Rh": {"ang": [2.16], "bond_index_ICOBI": [0.38]}, "adsorbate O (which had bonds to 1 C) to surface Rh": {"ang": [2.31], "bond_index_ICOBI": [0.18]}}, "height_of_its_lowest_O_over_the_outermost_Rh_ang": 1.98, "largest_move_in_the_slab_but_for_H_ang": {"Rh": 0.18}, "shortest_distance_to_its_periodic_images_ang": 4.06}, "parts_of_the_energy_eV": {"straining_the_slab": 0.3, "straining_the_adsorbate": 1.99, "between_its_periodic_images_without_the_slab": -0.03, "joining_the_two_in_those_shapes": -4.53}, "rVV10's_term_within_the_whole_eV": -0.82, "bader_charges_e": {"net_on_the_adsorbate's_atoms": -0.61, "at_its_closest_bonds_before_and_after": {"adsorbate C (which had bonds to 2 C and 1 O)": [0.95, 0.56], "adsorbate O (which had bonds to 1 C and 1 H)": [-1.16, -1.07], "adsorbate C (which had bonds to 2 C and 1 H)": [-0.03, -0.09], "adsorbate O (which had bonds to 1 C)": [-1.19, -1.13]}}, "dipole_of_the_free_adsorbate_debye": 4.2, "work_function_clean_and_covered_eV": [5.23, 4.98], "d_band_centre_of_the_clean_site_from_the_fermi_level_eV": {"Rh": -1.91}, "other_relaxed_structures": [{"binding": "3 of its C are each bonded to 1 Rh of the surface; 2 of its O are each bonded to 1 Rh of the surface.", "closest_bonds": ["adsorbate C (which had bonds to 2 C and 1 O) to surface Rh, 2.11 Å", "adsorbate C (which had bonds to 2 C and 1 H) to surface Rh, 2.14 Å"], "energy_from_the_same_zero_eV": -2.2}], "structure": {"about": "In Å, from the slab's nearest atom, with z along the outward normal.", "cell_ang": [[10.714, 0.0, 0.0], [-5.357, 9.279, 0.0], [0.0, 0.0, 27.0]], "adsorbate": ["C -3.09 -2.68 2.83", "C -1.96 -1.95 2.19", "O -2.16 -0.57 2.25", "C -0.63 -2.49 2.15", "C 0.59 -1.67 2.05", "O 0.35 -0.32 1.99", "C 1.64 -1.98 3.12", "F 1.18 -1.63 4.34", "F 1.93 -3.29 3.17", "F 2.78 -1.30 2.92", "H -4.06 -2.39 2.39", "H -2.98 -3.76 2.72", "H -3.13 -2.42 3.89", "H -0.52 -3.50 2.53", "H -1.23 -0.18 2.27"], "nearest_atoms_of_the_slab": ["Rh 0.00 0.00 0.00", "Rh 1.26 -2.34 0.14", "Rh -1.45 -2.42 0.16", "Rh -2.75 -0.04 0.07", "Rh -4.13 -2.38 -0.01", "Rh -0.06 -4.71 -0.01", "Rh -2.75 -4.71 -0.02", "Rh 2.66 -0.03 -0.02", "Rh 3.94 -2.37 -0.01", "Rh -1.41 2.30 -0.01", "Rh 1.29 2.30 -0.01", "Rh 2.61 -4.67 0.00", "Rh -5.43 -4.70 -0.01", "Rh -5.42 -0.04 0.00"]}}, "as_the_other_functionals_relaxed_it": {"rev-vdW-DF2": {"lattice_longer_by_percent": 0.6, "bond_from_its_C_to_Rh_ang": 2.15}, "vdW-DF2": {"lattice_longer_by_percent": 4.3, "binding": "2 of its C are each bonded to 1 Rh of the surface; 1 of its O is bonded to 1 Rh of the surface. Within the adsorbate 1 O–H bond opened and 1 O–H bond formed.", "bond_from_its_C_to_Rh_ang": 2.21}}, "orbital_levels_from_the_vacuum_eV": {"about": "An empty level within 1.2 eV of the vacuum is left out.", "r²SCAN+rVV10": {"free_adsorbate": {"highest_filled": -6.85, "lowest_empty": -3.05}}}, "runs_below": "They are those on the slab with its adsorbate, and any that ran out of memory. The references' had like inputs, and are left out with their warnings. The first steps were stopped after six on purpose, which the DFT code can call a failure.", "run_times": ["relaxations with a learned potential, and not DFT (79 atoms): 60 s on one shared H100.", "search for poses with the learned potential PET-MAD-S 1.6.0 and D3 (79 atoms): 1,371 s on 16 vCPUs (AMD EPYC).", "r²SCAN+rVV10 first steps from several poses in the DFT code, 3 runs (79 atoms): 426 to 1,575 s each on 8 vCPUs (AMD EPYC, Intel Xeon).", "r²SCAN+rVV10 relaxation, 2 runs (79 atoms): 180 to 218 s each on 8 vCPUs (AMD EPYC, Intel Xeon).", "r²SCAN+rVV10 single point, 2 runs (79 atoms): 876 to 2,192 s each on 8 vCPUs (Intel Xeon).", "rev-vdW-DF2 relaxation (79 atoms): 249 s on 8 vCPUs (AMD EPYC).", "rev-vdW-DF2 single point (79 atoms): 78 s on 8 vCPUs (AMD EPYC).", "vdW-DF2 relaxation (79 atoms): 441 s on 8 vCPUs (AMD EPYC).", "vdW-DF2 single point (79 atoms): 155 s on 8 vCPUs (Intel Xeon)."]}